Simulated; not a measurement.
{"formula": "MgHgSi2P4", "space_group": "I-4", "property": "Pockels effect", "method": {"name": "r²SCAN perturbation theory for χ⁽²⁾, the Raman tensors, the Born charges and the vibrations at Γ, in a clamped cell at 0 K and at low optical frequency", "program": "The DFT code, with our own scripts for combining those by Veithen, Gonze and Ghosez's formula", "known_error": "In our tests on ten bulk crystals with gaps over 1.5 eV in r²SCAN, a main entry was typically 16% from the measured one and 0.6 to 1.3 times it, but three or four times off against films of AlN and GaN, and other entries were rougher."}, "notes": ["r is in Voigt's notation, with x, y and z along a, b and c. Symmetry gives the entries that aren't listed, and all change sign in the inverted crystal.", "Each largest value is over all polarisations of the light and directions of the field. The field's sense, which isn't given, is the one that makes r positive, and its parts' signs follow that.", "A field E changes the refractive index n by −n³rE/2.", "The tests that give the known error had no compound of Hg.", "The values leave out spin–orbit coupling.", "The remaining notes are on the crystal's structure and ground state.", "The gap in r²SCAN is typically 20 to 30% too narrow, by our tests."], "values": {"largest_r_pm_per_V": 4.0, "largest_n3r_pm_per_V": 122, "largest_n3r_over_the_permittivity_along_the_field_pm_per_V": 9.64, "of_the_largest_r": {"light_polarised": "at θ = 55° from z and φ = −43° from x", "field": "at θ = 54° from z and φ = −45° from x", "electrons_part_pm_per_V": 3.63, "ions_part_pm_per_V": 0.36, "clamped_permittivity_along_the_field": 12.7, "vibrations_that_give_most": [{"frequency_cm-1": 70, "part_pm_per_V": 0.23, "kinetic_energy": "41% on Hg, 33% on P, 15% on Mg and 12% on Si"}, {"frequency_cm-1": 182, "part_pm_per_V": -0.19, "kinetic_energy": "49% on P, 27% on Si and 20% on Mg"}, {"frequency_cm-1": 71, "part_pm_per_V": 0.18, "kinetic_energy": "47% on Hg, 27% on P and 21% on Si"}]}, "r_pm_per_V": {"r63": 3.47, "r41": 3.46, "r13": -0.21, "r51": -0.1}, "electrons_parts_pm_per_V": {"r63": 3.04, "r41": 3.2, "r13": -0.1, "r51": -0.11}, "ions_parts_pm_per_V": {"r63": 0.42, "r41": 0.26, "r13": -0.1, "r51": 0.01}, "refractive_indices_for_light_polarised": {"across c": 3.148, "along c": 3.072}}, "structure": {"cell": {"a": 5.675, "c": 10.427}, "sites": [["Mg", "2a", 0, 0, 0], ["Hg", "2c", 0, 0.5, 0.25], ["Si", "2b", 0, 0, 0.5], ["Si", "2d", 0, 0.5, 0.75], ["P", "8g", 0.2064, 0.7467, 0.6231]], "relaxed_in": "r²SCAN", "starting_structure": "a calculated one from the Open Quantum Materials Database"}, "ground_state": {"method": "r²SCAN", "program": "dft", "energy_above_hull_meV_per_atom": 0, "magnetic_order": "none"}, "notes_on_the_results": {"notes": ["The electrons' response keeps r²SCAN's own gap, which is about 1.8 eV on its k-mesh, though a mesh can miss the band edges. The cell is clamped, as above its acoustic resonances, so the part that a piezoelectric strain adds is left out.", "The product n³r is largest for about the same light and field as r.", "The ratio of n³r to the clamped permittivity along the field is largest for about the same light and field as n³r."]}, "run_times": {"this_property": ["r²SCAN DFPT Raman tensors and χ⁽²⁾ with their ground state (8 atoms, 4×4×4 k-mesh, 8×8×8 k-mesh for the density and further k-points of its own for the field's response): 3.8 min on 16 vCPUs (AMD EPYC).", "r²SCAN DFPT Γ-point phonons, permittivity and Born charges with their ground state (8 atoms, 5×5×5 k-mesh, further k-points of its own for the field's response): 32 s on 16 vCPUs (AMD EPYC).", "Together these used 69 vCPU-minutes."]}}